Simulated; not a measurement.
{"formula": "Ag2GeTe2S", "space_group": "Cmc2_1", "property": "point defect", "of": {"defect": "Te on S's site"}, "method": {"name": "HSE06 supercell at one k-point, with the atoms held where r²SCAN+rVV10 left them after a search in PBEsol, and corrected for its size", "program": "VASP 6.6.1, with our DFT code for the band gap and the permittivities, and pydefect 0.10.1 for the correction"}, "notes": ["An electron that might trap itself beside it wasn't sought. Only the nearest neighbours are listed, so longer bonds may be left out.", "The remaining notes are on the crystal's structure and ground state.", "r²SCAN+rVV10 puts Cu's and Ag's filled d levels too high, so such a compound's gap is typically 0.6 to 1.1 eV too narrow, and can close."], "caution": "Some of these results are doubtful; see the notes after them.", "values": {"host_band_gap_eV": 0.68, "stable_charges": [0], "transition_levels": []}, "structure": {"cell": {"a": 13.102, "b": 7.352, "c": 6.824}, "sites": [["Ag", "8b", 0.1386, 0.1679, 0], ["Ge", "4a", 0, 0.355, 0.4977], ["Te", "8b", 0.1633, 0.1932, 0.3988], ["S", "4a", 0, 0.3616, 0.8517]], "relaxed_in": "r²SCAN+rVV10", "starting_structure": "a calculated one from the Alexandria database"}, "ground_state": {"method": "r²SCAN+rVV10", "program": "our DFT code", "energy_above_hull_meV_per_atom": 59, "magnetic_order": "none"}, "notes_on_the_results": {"notes": ["Charges from +2 to −2 were calculated, in a supercell of 48 atoms whose images lie 10.0 Å apart. There, at one mean-value k-point, away from Γ, VASP relaxed 16 defect structures with PBEsol, and then, with r²SCAN+rVV10, the best at each charge that the defect held. A relaxation stops, often at its first step in the second functional, once it is predicted to gain under 4 meV more in the first or 8 meV in the second, and that gain is counted. One that runs out of steps may have up to 50 meV left. The size correction (after Kumagai and Oba) uses a static permittivity of 12.4 to 16.2 by axis, from our DFT code's perturbation theory with r²SCAN. That functional gives this crystal a direct gap of only 0.48 eV, so the permittivity is a rough one, from a coarse k-mesh that avoids the points of high symmetry.", "VASP then ran HSE06 on three of the defect's structures and on the perfect cell, with the atoms held. Those are the states that were stable in r²SCAN or might become so, and the hybrid hasn't tested any other charge. The valence-band top is the perfect cell's highest level, moved by r²SCAN's step from its k-point to the true top, and the gap of 0.7 eV is HSE06's by our DFT code. These values leave out spin–orbit coupling, which narrows the ground state's gap by 0.03 eV.", "The defect is neutral at every Fermi level, with no level found in the gap. No positive state was found to be stable in the gap. No negative state was found to be stable in the gap (though the crossing (0/−1) lies only 0.05 eV inside the conduction band).", "Counting from the valence-band top, the study from r²SCAN+rVV10's energies, in the same gap, has (0/−1) at 0.63 eV.", "At a charge of 0, it has 2 Ge at 2.64 to 2.70 Å and 2 Ag at 2.71 Å, where S had 2 Ge at 2.31 to 2.42 Å and 2 Ag at 2.52 Å, and lies 0.3 Å off the site."], "on_the_method": {"known_error": "This sort of defect wasn't checked systematically, but donors' levels deeper than 0.1 eV were 0.3 eV from measured ones on average, and anion vacancies' 0.5 eV."}}, "run_times": {"this_property": ["Our DFT code, r²SCAN single point, 2 runs (12 atoms): 17 s (36 k-points) and 28 s (120 k-points) on 4 vCPUs (AMD EPYC).", "Our DFT code, r²SCAN single point with band energies, 2 runs (12 atoms, 72 k-points): 29 s (bands at 22 k-points) and 3.0 min (bands at 86 k-points) on 4 vCPUs (AMD EPYC).", "Our DFT code, HSE06 single point with band energies, 2 runs (12 atoms, 48 k-points): 3.8 min (bands at 4 k-points) and 3.8 min (bands at 5 k-points) on 16 vCPUs (AMD EPYC).", "Our DFT code, HSE06 single point (12 atoms, 48 k-points): 2.4 min on 16 vCPUs (AMD EPYC).", "Our DFT code, r²SCAN single point with band energies (12 atoms, 64 k-points, bands at 4 k-points): 19 s on 4 vCPUs (AMD EPYC).", "Our DFT code, r²SCAN DFPT permittivity and Born charges with their ground state (12 atoms, 36 k-points): 4.6 min on 16 vCPUs (AMD EPYC).", "Our DFT code, r²SCAN DFPT Γ-point phonons with their ground state (12 atoms, 36 k-points): 36 min on 16 vCPUs (AMD EPYC).", "pydefect, finite-size charge corrections, 17 runs: 2 to 3 s each on 4 vCPUs, summing to 42 s.", "Its runs, timed or not, include those on the perfect crystal, and the semilocal search for the defect's structures."]}}